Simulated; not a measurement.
{"material": "amorphous SiO₂/largely crystalline HfO₂ with an oxide layer of 75% Ac and 25% Pm", "family": "dipole layers between amorphous silica and largely crystalline hafnia", "design": {"dopant": "Ac", "codopant": "Pm", "share": 25}, "added_cations_1e14_per_cm2": {"Ac": 5.44, "Pm": 1.81}, "method": "Learned potentials made this structure. NEP89 quenched the two films, and PET-MAD relaxed them, and then, with every mass set to 25 u, melted the middle of the stack at 5000 K, held it at 3200 K for 4.5 ps, cooled it to 1400 K in 9 ps and then to 100 K, and relaxed it. r²SCAN in our DFT code at 500 eV (PAW, Γ point, dipole correction) then relaxed it for up to 12 steps, towards 0.12 eV/Å. Atoms tagged 0 stayed where the potentials put them, and those tagged 2 moved as one body. The undoped stacks' and crystalline oxides' values were calculated beforehand in our DFT code, with the same PAW files. A threshold shift is the vacuum step of a blank, which is the same stack with a layer of HfO₂, less this stack's. The learned potential is poor for open 4f shells, so it melted La in place of Pm, and only the DFT relaxation tells the two apart. There Pm is trivalent, with its 4f electrons held in the core, so their levels are left out of the gap.", "check_against_measurements": "This method missed its check: for six elements, differences between mean shifts were 0.32 V off, where 0.25 was allowed and predicting no change gives 0.44. That supports a large change's direction, and not its size. The other quantities are unchecked. No measured shift was compared for Ac. No measured shift was compared for Pm.", "limits": "There is no silicon channel, gate metal or fixed charge, and the layer was put at the interface by hand. The potentials have no explicit long-range electrostatics. PET-MAD's energies favour large dipoles more than r²SCAN's do, so it probably exaggerates differences between layers. The slab's free faces can set its gap. The melt's height is fixed by an assumed volume for each oxide, which the added thickness mostly repeats.", "note": "This is one small glass. Its step scatters from glass to glass by 0.6 to 1.2 V, depending on the layer, so only the mean of many is a prediction. A state's shares are as our DFT code divides it among the atoms, and another division would give other shares.", "caution": "Some of these results are doubtful; see the notes after them.", "zero_of_the_shifts": "The blank only adds HfO₂ to HfO₂, which should shift nothing, yet its vacuum step lies 0.26 ± 0.05 V from that of the stack with no layer, for an unknown cause. So the zero of these shifts is unsure by about that much, and those from the blank were mostly more negative than the measured ones.", "threshold_shift_of_all_cells_V": {"mean": -0.536, "standard_error": 0.059, "cells": 127, "mean_from_the_stack_with_no_layer": -0.267}, "r2SCAN": {"vacuum_step_hafnia_less_silica_eV": -1.354, "slab_gap_eV": 3.849, "highest_filled_state_shares": {"Si": 0.0, "O": 0.93, "Hf": 0.03, "Ac": 0.03, "Pm": 0.0}, "lowest_empty_state_shares": {"Si": 0.0, "O": 0.4, "Hf": 0.6, "Ac": 0.0, "Pm": 0.0}, "threshold_shift_V": -0.262, "largest_force_left_eV_per_angstrom": 0.101, "dopants": {"Ac": {"effective_coordination_number": 5.94, "oxygen_bond_angstrom": 2.533, "share_of_its_oxygens_on_Si": 0.34, "share_of_its_oxygens_on_Hf": 0.72}, "Pm": {"effective_coordination_number": 4.96, "oxygen_bond_angstrom": 2.345, "share_of_its_oxygens_on_Si": 0.62, "share_of_its_oxygens_on_Hf": 0.38}}, "Si_O_Si_bridges": 42, "oxygens_on_one_Si": 12, "O_O_bonds": 0}, "structure_from_the_learned_potentials": {"cell_angstrom": [10.5, 10.5, 29.0], "elements": "Si O Si O O O O O O Si O O O O Si Si O Si O Si O O O O Si O Si Si O O Si O O Si Si Si O O O Si O Si O O O Si Si Si Si O O O O O O O O O O O Si Si O O Si O O Si O O O O Hf O O O O O O O O O O O Hf Hf Hf O Hf O O O O O Hf Hf O O Hf O Hf O O O Hf O O O O Hf Hf O O Hf O O O O Hf Hf O O Hf Hf O O Hf O O Hf O O O Hf Hf O O O Hf O Hf O Hf O O Ac O O O Pm Ac Pm O O O Ac O Ac Ac Ac O O O O", "tags": "11101010110010101110000110000110000010011010110111100110111000100001110011112122211211121222111221212222121122212221211121121112211112211221222211111111111111111111", "positions_angstrom": [[8.461, 5.363, 15.835], [10.276, 0.926, 9.996], [5.097, 7.668, 13.633], [9.895, 1.526, 5.998], [7.573, 3.541, 10.084], [2.95, 8.216, 5.276], [4.096, 8.85, 13.16], [3.954, 6.67, 8.7], [8.02, 2.45, 12.489], [1.35, 8.301, 10.648], [7.539, 0.433, 5.229], [5.524, 9.154, 5.201], [1.48, 6.901, 11.638], [8.316, 4.594, 7.641], [6.713, 9.183, 10.744], [4.426, 3.384, 8.523], [3.332, 2.747, 12.409], [7.194, 4.581, 8.862], [1.868, 2.352, 10.31], [0.412, 2.685, 6.541], [1.203, 8.597, 7.187], [1.874, 0.763, 8.165], [1.94, 2.366, 6.124], [5.776, 6.89, 12.298], [7.007, 6.47, 11.314], [10.326, 4.081, 5.976], [7.068, 9.426, 5.671], [8.041, 10.284, 8.27], [0.317, 2.795, 8.169], [6.851, 5.945, 9.76], [1.738, 2.693, 11.89], [9.375, 7.399, 7.221], [2.1, 6.208, 6.77], [9.219, 7.242, 5.604], [4.06, 9.236, 5.93], [2.875, 1.327, 6.975], [0.942, 1.66, 12.799], [3.12, 4.274, 8.195], [8.546, 5.795, 5.278], [7.386, 3.689, 11.72], [8.257, 6.989, 15.76], [1.636, 7.568, 5.997], [7.744, 7.926, 11.137], [5.764, 4.244, 8.17], [7.879, 5.272, 12.048], [4.327, 3.67, 11.483], [8.265, 1.59, 6.106], [4.112, 8.274, 8.982], [1.956, 5.447, 11.041], [4.564, 2.947, 10.068], [7.672, 10.131, 9.81], [0.289, 7.352, 5.071], [3.415, 0.221, 5.931], [1.18, 4.274, 11.875], [5.411, 8.684, 9.901], [9.588, 9.929, 7.935], [5.778, 3.748, 12.184], [6.589, 10.114, 12.025], [0.86, 9.28, 11.822], [7.849, 1.303, 7.685], [10.303, 8.498, 7.984], [2.657, 5.803, 8.244], [1.59, 5.726, 9.478], [7.112, 9.356, 7.303], [8.732, 4.411, 6.097], [4.313, 8.902, 7.481], [8.168, 8.371, 5.069], [0.918, 1.661, 9.168], [2.768, 8.635, 9.887], [0.162, 8.127, 9.538], [4.19, 2.051, 7.621], [7.878, 3.098, 5.605], [4.213, 0.833, 17.112], [4.787, 8.558, 19.986], [9.733, 2.078, 15.829], [9.329, 1.015, 18.264], [0.715, 4.303, 23.93], [2.725, 7.194, 18.749], [4.216, 4.303, 23.93], [0.716, 9.552, 23.93], [9.468, 1.894, 21.921], [2.629, 1.842, 17.73], [6.217, 8.514, 14.581], [7.716, 9.551, 23.93], [5.8, 3.534, 19.958], [5.959, 10.274, 19.653], [6.974, 8.571, 16.463], [4.217, 9.552, 23.93], [2.806, 8.875, 19.848], [5.967, 9.869, 22.11], [5.965, 1.896, 21.921], [9.467, 9.868, 22.11], [7.483, 8.555, 19.515], [7.436, 5.774, 20.289], [1.479, 8.145, 17.147], [2.466, 8.401, 23.501], [4.213, 7.112, 23.868], [0.421, 8.604, 19.14], [9.467, 3.152, 23.503], [7.117, 4.524, 15.528], [4.217, 5.737, 22.4], [7.718, 4.302, 23.931], [7.719, 7.11, 23.871], [4.218, 1.862, 23.877], [9.224, 9.706, 19.194], [2.466, 4.621, 22.112], [7.465, 0.168, 15.679], [2.809, 4.742, 17.484], [9.467, 4.616, 22.108], [5.967, 3.151, 23.504], [9.467, 8.401, 23.501], [8.955, 4.696, 17.287], [0.716, 7.11, 23.874], [4.218, 0.49, 22.405], [2.461, 7.147, 21.916], [4.465, 5.734, 20.27], [0.717, 1.861, 23.876], [3.87, 0.146, 15.329], [5.999, 6.948, 19.564], [9.558, 0.132, 15.914], [2.468, 1.899, 21.922], [7.852, 0.453, 20.302], [9.576, 2.212, 19.889], [2.466, 3.153, 23.505], [0.727, 3.177, 19.244], [8.804, 9.121, 17.306], [2.363, 1.876, 19.682], [5.968, 4.619, 22.112], [5.967, 7.145, 21.918], [2.659, 5.235, 19.384], [5.914, 4.47, 18.301], [0.666, 0.667, 20.279], [7.895, 3.175, 19.692], [7.718, 0.487, 22.403], [0.716, 5.738, 22.4], [3.892, 0.376, 20.241], [5.254, 2.255, 16.131], [7.717, 1.86, 23.872], [0.718, 0.489, 22.404], [0.498, 6.447, 17.289], [7.719, 5.736, 22.401], [9.47, 7.144, 21.918], [5.966, 8.402, 23.5], [2.468, 9.873, 22.113], [3.543, 5.088, 11.242], [2.064, 9.908, 13.962], [0.846, 9.927, 16.386], [5.78, 9.947, 17.67], [9.761, 5.113, 14.862], [4.9, 5.102, 16.264], [7.434, 2.571, 17.116], [9.37, 0.55, 11.937], [5.697, 1.723, 18.926], [4.501, 6.519, 14.583], [1.493, 7.768, 15.089], [9.526, 6.339, 19.142], [6.03, 7.119, 17.526], [0.722, 3.853, 16.544], [10.132, 7.235, 13.805], [5.848, 0.629, 13.986], [9.771, 9.759, 14.098], [2.885, 9.62, 18.067], [0.904, 5.635, 20.286], [3.662, 3.378, 19.936]]}, "structure_after_r2SCAN": {"cell_angstrom": [10.5, 10.5, 29.0], "elements": "Si O Si O O O O O O Si O O O O Si Si O Si O Si O O O O Si O Si Si O O Si O O Si Si Si O O O Si O Si O O O Si Si Si Si O O O O O O O O O O O Si Si O O Si O O Si O O O O Hf O O O O O O O O O O O Hf Hf Hf O Hf O O O O O Hf Hf O O Hf O Hf O O O Hf O O O O Hf Hf O O Hf O O O O Hf Hf O O Hf Hf O O Hf O O Hf O O O Hf Hf O O O Hf O Hf O Hf O O Ac O O O Pm Ac Pm O O O Ac O Ac Ac Ac O O O O", "tags": "11101010110010101110000110000110000010011010110111100110111000100001110011112122211211121222111221212222121122212221211121121112211112211221222211111111111111111111", "positions_angstrom": [[8.223, 5.539, 15.381], [10.235, 0.943, 9.963], [4.808, 7.79, 13.343], [9.895, 1.526, 5.998], [7.523, 3.59, 10.086], [2.95, 8.216, 5.276], [3.881, 8.994, 12.791], [3.954, 6.67, 8.7], [7.941, 2.52, 12.469], [1.334, 8.349, 10.597], [7.539, 0.433, 5.229], [5.524, 9.154, 5.201], [1.472, 6.964, 11.573], [8.316, 4.594, 7.641], [6.726, 9.197, 10.725], [4.426, 3.384, 8.523], [3.227, 2.808, 12.396], [7.187, 4.606, 8.844], [1.851, 2.361, 10.281], [0.412, 2.685, 6.541], [1.203, 8.597, 7.187], [1.874, 0.763, 8.165], [1.94, 2.366, 6.124], [5.605, 6.991, 12.065], [6.898, 6.515, 11.219], [10.326, 4.081, 5.976], [7.068, 9.426, 5.671], [8.041, 10.284, 8.27], [0.317, 2.795, 8.169], [6.847, 6.008, 9.66], [1.64, 2.757, 11.831], [9.375, 7.399, 7.221], [2.1, 6.208, 6.77], [9.219, 7.242, 5.604], [4.06, 9.236, 5.93], [2.875, 1.327, 6.975], [0.768, 1.779, 12.72], [3.12, 4.274, 8.195], [8.546, 5.795, 5.278], [7.299, 3.756, 11.716], [8.026, 7.166, 15.352], [1.636, 7.568, 5.997], [7.734, 7.925, 11.124], [5.764, 4.244, 8.17], [7.735, 5.341, 12.009], [4.244, 3.704, 11.459], [8.265, 1.59, 6.106], [4.109, 8.282, 8.979], [1.911, 5.504, 11.0], [4.528, 2.944, 10.07], [7.701, 10.125, 9.8], [0.289, 7.352, 5.071], [3.415, 0.221, 5.931], [1.11, 4.335, 11.806], [5.419, 8.733, 9.863], [9.588, 9.929, 7.935], [5.686, 3.763, 12.17], [6.688, 10.167, 11.972], [0.726, 9.337, 11.692], [7.849, 1.303, 7.685], [10.303, 8.498, 7.984], [2.657, 5.803, 8.244], [1.553, 5.729, 9.431], [7.112, 9.356, 7.303], [8.732, 4.411, 6.097], [4.313, 8.902, 7.481], [8.168, 8.371, 5.069], [0.892, 1.648, 9.161], [2.748, 8.669, 9.828], [0.15, 8.077, 9.504], [4.19, 2.051, 7.621], [7.878, 3.098, 5.605], [4.02, 1.072, 16.811], [4.504, 8.759, 19.643], [9.498, 2.215, 15.505], [9.037, 1.08, 17.868], [0.443, 4.493, 23.515], [2.546, 7.403, 18.363], [3.944, 4.494, 23.515], [0.444, 9.743, 23.516], [9.196, 2.084, 21.506], [2.363, 2.031, 17.311], [5.897, 8.614, 14.307], [7.444, 9.742, 23.515], [5.532, 3.754, 19.521], [5.697, 10.459, 19.284], [6.715, 8.725, 16.116], [3.945, 9.742, 23.515], [2.523, 9.092, 19.479], [5.695, 10.059, 21.696], [5.692, 2.086, 21.506], [9.195, 10.059, 21.695], [7.189, 8.71, 19.189], [7.091, 5.914, 19.893], [1.234, 8.254, 16.839], [2.193, 8.592, 23.086], [3.941, 7.302, 23.453], [0.181, 8.727, 18.808], [9.195, 3.342, 23.088], [6.858, 4.735, 15.065], [3.945, 5.927, 21.985], [7.446, 4.493, 23.516], [7.447, 7.3, 23.456], [3.946, 2.052, 23.463], [8.962, 9.792, 18.852], [2.194, 4.811, 21.697], [7.216, 0.281, 15.376], [2.686, 4.915, 17.018], [9.195, 4.806, 21.693], [5.695, 3.342, 23.089], [9.195, 8.591, 23.087], [8.707, 4.855, 16.817], [0.444, 7.3, 23.46], [3.946, 0.68, 21.99], [2.188, 7.338, 21.502], [4.197, 5.891, 19.847], [0.445, 2.052, 23.461], [3.721, 0.238, 15.096], [5.698, 7.164, 19.169], [9.306, 0.278, 15.664], [2.196, 2.09, 21.508], [7.605, 0.636, 19.909], [9.287, 2.326, 19.448], [2.194, 3.344, 23.09], [0.418, 3.332, 18.787], [8.575, 9.162, 16.995], [2.064, 2.085, 19.242], [5.696, 4.81, 21.698], [5.695, 7.335, 21.504], [2.391, 5.446, 18.894], [5.665, 4.613, 17.857], [0.397, 0.829, 19.882], [7.658, 3.354, 19.242], [7.446, 0.677, 21.988], [0.444, 5.929, 21.986], [3.623, 0.588, 19.84], [4.956, 2.502, 15.735], [7.444, 2.05, 23.458], [0.446, 0.679, 21.989], [0.384, 6.46, 17.043], [7.447, 5.926, 21.986], [9.198, 7.335, 21.504], [5.694, 8.592, 23.086], [2.196, 10.063, 21.698], [3.491, 5.121, 11.188], [1.861, 10.05, 13.806], [0.581, 10.058, 16.114], [5.53, 10.089, 17.344], [9.533, 5.299, 14.426], [4.696, 5.243, 15.868], [7.209, 2.775, 16.67], [9.228, 0.704, 11.882], [5.432, 1.901, 18.519], [4.146, 6.621, 14.213], [1.23, 7.898, 14.822], [9.226, 6.369, 18.739], [5.738, 7.258, 17.135], [0.543, 4.039, 16.049], [9.854, 7.459, 13.4], [5.557, 0.8, 13.672], [9.552, 9.949, 13.812], [2.61, 9.834, 17.721], [0.669, 5.799, 19.9], [3.372, 3.57, 19.498]]}, "notes_on_the_results": {"known_limit": "Where our DFT code holds a lanthanide's 4f shell in the core, it uses pslibrary's PAW files with an added f projector. That projector was set by agreement with VASP, so a repeat in VASP isn't wholly independent. "}, "run_times": ["melt and quench of 2 cells with the learned potential PET-MAD, 64 runs (164 atoms): 2,032 to 6,404 s each on 4 vCPUs (AMD EPYC, Intel Xeon).", "r²SCAN relaxation in our DFT code, 127 runs (164 atoms): 385 to 2,608 s each on 16 vCPUs (AMD EPYC, Intel Xeon).", "HSE06 single point in our DFT code, 4 runs (164 atoms): 927 to 1,540 s each on 16 vCPUs (AMD EPYC)."]}